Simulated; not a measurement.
{"formula": "K2Cd2O3", "space_group": "P2_1/c", "property": "Seebeck coefficient against doping and temperature", "of": {"carriers": "electrons"}, "method": {"name": "Boltzmann equation at a constant relaxation time, on r²SCAN's bands with spin–orbit coupling", "program": "The DFT code and BoltzTraP2 26.3.1", "known_error": "In our only tests with gaps over 1 eV in r²SCAN, on three oxides and TiCoSb, whose gaps reach 2.2 eV, it fell short of all 14 measured coefficients, typically by a third."}, "notes": ["BoltzTraP2 interpolated the bands from 155 k-points that symmetry leaves distinct, and misses further points near the edges by about 1 meV.", "Each mass is that of one parabolic band with as many electrons and the same conductivity or Seebeck coefficient. Those are of the electrons alone, and count the undoped crystal's own among them.", "The values without an axis are for grains of all orientations side by side. In so low a symmetry the axes are the conductivity's principal ones, which are found anew at each doping and temperature.", "While one sign of carrier conducts, the coefficient depends on how the relaxation time changes with energy, and not on its length. The second set of values has scattering in proportion to the density of states, which in doped crystals missed measurements by more, nearly always falling short, and sometimes had the wrong sign.", "The highest power factor is sought among the dopings of 10¹⁷ to 10²¹ per cm³ that give the coefficient the carriers' own sign, and leave the Fermi level within 0.5 eV of the gap.", "Doping only moves the Fermi level in the static crystal's bands, which is crude at 10²¹ per cm³. Phonon drag and polarons are left out, and whether the crystal can be so doped or so heated isn't calculated.", "The remaining notes are on the crystal's structure and ground state.", "The gap of an oxide of Zn, Cd, In or tetravalent Sn in r²SCAN is often half the real one."], "caution": "Some of these results are doubtful; see the notes after them.", "structure": {"cell": {"a": 6.423, "b": 6.629, "c": 6.768, "beta": 117.88}, "sites": [["K", "4e", 0.1596, 0.1546, 0.4118], ["Cd", "4e", 0.3386, 0.6262, 0.5773], ["O", "2a", 0, 0, 0], ["O", "4e", 0.3704, 0.5986, 0.2626]], "relaxed_in": "r²SCAN", "starting_structure": "a measured one from the Crystallography Open Database"}, "values": {"net_doping_per_cm3": [1e+18, 1e+19, 1e+20, 1e+21], "seebeck_coefficient_microvolt_per_K": {"300 K": [-317, -139, -39, null], "600 K": [-409, -219, -77, null], "900 K": [-463, -272, -111, null]}, "seebeck_coefficient_with_scattering_by_density_of_states_microvolt_per_K": {"300 K": [-265, -98, -18, null], "600 K": [-354, -168, -39, null], "900 K": [-406, -215, -63, null]}, "seebeck_coefficient_by_axis_microvolt_per_K": {"best conducting": {"300 K": [-316, -139, -39, null], "600 K": [-409, -218, -76, null], "900 K": [-462, -271, -110, null]}, "second": {"300 K": [-317, -139, -39, null], "600 K": [-410, -220, -77, null], "900 K": [-463, -273, -111, null]}, "third": {"300 K": [-318, -140, -39, null], "600 K": [-410, -220, -77, null], "900 K": [-464, -274, -111, null]}}, "conductivity_over_relaxation_time_1e18_per_ohm_m_s": {"300 K": [0.11, 1.0, 8.5, null], "600 K": [0.1, 0.97, 8.4, null], "900 K": [0.095, 0.92, 8.1, null]}, "conductivity_over_relaxation_time_by_axis_1e18_per_ohm_m_s": {"best conducting": {"300 K": [0.12, 1.1, 9.1, null], "600 K": [0.11, 1.1, 8.9, null], "900 K": [0.1, 0.99, 8.7, null]}, "second": {"300 K": [0.11, 1.1, 8.8, null], "600 K": [0.1, 1.0, 8.6, null], "900 K": [0.098, 0.94, 8.4, null]}, "third": {"300 K": [0.094, 0.92, 7.7, null], "600 K": [0.088, 0.87, 7.5, null], "900 K": [0.085, 0.82, 7.3, null]}}, "undoped_seebeck_coefficient_microvolt_per_K": {"600 K": -745, "900 K": -536}, "undoped_seebeck_coefficient_with_scattering_by_density_of_states_microvolt_per_K": {"600 K": -888, "900 K": -574}, "undoped_seebeck_coefficient_by_axis_microvolt_per_K": {"best conducting": {"600 K": -734, "900 K": -535}, "second": {"600 K": -702, "900 K": -517}, "third": {"600 K": -810, "900 K": -559}}, "undoped_conductivity_over_relaxation_time_1e18_per_ohm_m_s": {"600 K": 0.0002, "900 K": 0.014}, "undoped_conductivity_over_relaxation_time_by_axis_1e18_per_ohm_m_s": {"best conducting": {"600 K": 0.00022, "900 K": 0.015}, "second": {"600 K": 0.00021, "900 K": 0.014}, "third": {"600 K": 0.00017, "900 K": 0.012}}, "undoped_carriers_of_each_sign_per_cm3": {"600 K": 1800000000000000.0, "900 K": 1.4e+17}, "fermi_level_above_the_conduction_band_bottom_eV": {"300 K": [-0.03, 0.05, 0.27, null], "600 K": [-0.12, 0.02, 0.26, null], "900 K": [-0.22, -0.04, 0.24, null]}, "conductivity_mass_in_electron_masses": {"300 K": [0.26, 0.27, 0.33, null], "600 K": [0.28, 0.29, 0.34, null], "900 K": [0.3, 0.31, 0.35, null]}, "seebeck_mass_in_electron_masses": {"300 K": [0.25, 0.26, 0.28, null], "600 K": [0.26, 0.26, 0.29, null], "900 K": [0.27, 0.27, 0.29, null]}, "highest_power_factor_over_relaxation_time_1e10_W_per_m_K2_s": {"300 K": 2.0, "600 K": 5.5, "900 K": 10}, "doping_at_that_power_factor_per_cm3": {"300 K": 1e+19, "600 K": 3e+19, "900 K": 7e+19}, "seebeck_coefficient_at_that_power_factor_microvolt_per_K": {"300 K": -134, "600 K": -132, "900 K": -133}, "gap_of_these_bands_eV": 1.07}, "ground_state": {"method": "r²SCAN", "program": "dft", "energy_above_hull_meV_per_atom": 0, "magnetic_order": "none"}, "notes_on_the_results": {"notes": ["The bands have a gap of 1.07 eV, against a gap of 1.07 eV without spin–orbit coupling.", "Within 0.3 eV of their bottom, the conduction bands have minima at Γ (one valley).", "The undoped values hang on the gap, and the coefficient above all on the assumption that electrons and holes have the same relaxation time. At 600 K they hold only for a perfect crystal, since a real one's defects can outnumber so few carriers. At 600 K the coefficient can be tens of μV/K off, since the sums count no state over 18 kT from the Fermi level. At 300 K the gap is too wide for the sums to give them.", "A null Seebeck coefficient at one doping is where the Fermi level would lie over 0.5 eV beyond the gap, which wasn't calculated."]}, "run_times": {"this_property": ["r²SCAN+SOC single point with band energies, 3 runs (14 atoms, 36 k-points): from 19 s (bands at 48 k-points) to 45 s (bands at 79 k-points) on 16 vCPUs, summing to 1.7 min.", "BoltzTraP2, band interpolation and Boltzmann transport (14 atoms, 11 bands, 155 irreducible k-points): 5 s on 4 vCPUs (AMD EPYC).", "BoltzTraP2, band interpolation and search for valleys (14 atoms, 11 bands, 155 irreducible k-points): 3 s on 4 vCPUs (AMD EPYC).", "Together these used 27 vCPU-minutes."]}}